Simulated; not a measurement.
{"formula": "WSeS", "space_group": "P-3m1", "property": "spin–orbit splittings at the band edges", "method": {"name": "r²SCAN with spin–orbit coupling", "program": "dft", "known_error": "In our tests on 11 semiconductors with no atom heavier than tellurium, r²SCAN's split-off energies were typically 5% under the measured ones (in Carrier and Wei, arXiv:cond-mat/0403409), while its gaps are usually too narrow, and its spin splittings have had only one test against measurement (Sakano et al., arXiv:1205.3005)."}, "notes": ["The bands, and so the gap, were made self-consistent with spin–orbit coupling, with no atom moved.", "The crystal has an inversion, which with time reversal keeps every level twofold, so no band's spins are split.", "The remaining notes are on the crystal's structure and ground state.", "With spin–orbit coupling a gap in r²SCAN+rVV10 is usually too narrow, so it needn't be nearer the real one than the gap without."], "caution": "The crystal's structure or ground state is in some doubt; see the notes after the results.", "values": {"r²SCAN_gap_without_the_coupling_eV": 0.85, "r²SCAN_gap_with_the_coupling_eV": 0.73, "valence_top_at": "K", "conduction_bottom_at": "K", "valence_spin_splitting_meV": 0, "valence_spin_splitting_coefficient_α_eV_Å": 0, "conduction_spin_splitting_meV": 0, "conduction_spin_splitting_coefficient_α_eV_Å": 0}, "measured": ["Measured on WSSe (P3m1): optical gap 1.84 eV (film, 1 layer, photoluminescence band centre).", "Measured on WSeS (P3m1): optical gap 1.9 eV (film, 1 layer, 0 K, photoluminescence)."], "structure": {"cell": {"a": 3.232, "c": 25.659}, "sites": [["W", "2d", "1/3", "2/3", 0.1207], ["W", "2d", "1/3", "2/3", 0.6293], ["Se", "2d", "1/3", "2/3", 0.3048], ["Se", "2d", "1/3", "2/3", 0.4365], ["S", "2d", "1/3", "2/3", 0.8191], ["S", "2d", "1/3", "2/3", 0.9393]], "relaxed_in": "r²SCAN+rVV10", "starting_structure": "a calculated one from the Alexandria database"}, "ground_state": {"method": "r²SCAN+rVV10", "program": "dft", "energy_above_hull_meV_per_atom": 13, "magnetic_order": "none"}, "notes_on_the_results": {"notes": ["Without the coupling, the valence edge at Γ has three levels within 288 meV. With it, the second pair of levels there lies 288 meV lower than the first, and the third 293 meV lower. The closest fit to one threefold level has a split-off energy of 6.2 meV. That doesn't count as a value, since unrelated levels can fit so small an energy by chance.", "Without the coupling, the conduction edge isn't a threefold level that lies clear of the other bands, so it gets no split-off energy.", "The remaining notes are on the crystal's structure and ground state.", "At its size, the gap in r²SCAN+rVV10 is typically 20 to 40% too narrow, by our tests, and can be under half the real one."]}, "run_times": {"this_property": ["r²SCAN single point, 2 runs (12 atoms): 7 s (49 k-points) and 13 s (225 k-points) on 4 vCPUs (AMD EPYC).", "r²SCAN single point with band energies (12 atoms, 144 k-points, bands at 122 k-points): 13 s on 16 vCPUs (AMD EPYC).", "r²SCAN single point with band energies (12 atoms, 144 k-points, bands at 21 k-points): 9 s on 4 vCPUs (AMD EPYC).", "r²SCAN+SOC single point with band energies (12 atoms, 144 k-points, with a search for the band edges over many further k-points): 24 s on 16 vCPUs (AMD EPYC).", "Together these used 12 vCPU-minutes."]}}